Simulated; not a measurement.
{"formula": "Zr3Au2Al", "space_group": "P4/mmm", "property": "electric field gradients and quadrupole couplings", "method": {"name": "r²SCAN", "program": "dft", "known_error": "These runs use's own PAW data, which differ from the ground state's."}, "notes": ["The gradients are for atoms at rest. Vzz is the tensor's principal value of largest size. A coupling is the size of eQVzz/h, for the isotope's tabulated quadrupole moment Q (Stone, IAEA, INDC(NDS)-0833, 2021). A site's number counts its element's sites in the structure's order.", "Spin–orbit coupling is left out, which can move the gradients at and beside Au. In our tests it moved some heavy elements' by next to nothing, and Bi's in Bi₂Se₃ by over half."], "caution": "Some of these results are doubtful; see the notes after them.", "values": {"sites": {"Zr1": {"Vzz_1e21_V_per_m2": 0.83, "asymmetry": 0.0, "isotope": "91Zr", "quadrupole_coupling_size_MHz": 3.52, "highest_NQR_line_MHz": 1.05}, "Zr2": {"Vzz_1e21_V_per_m2": 1.2, "asymmetry": 0.0, "isotope": "91Zr", "quadrupole_coupling_size_MHz": 5.12, "highest_NQR_line_MHz": 1.54}, "Au": {"Vzz_1e21_V_per_m2": -17.4, "asymmetry": 0.0, "Vzz_axis": "along c", "isotope": "197Au", "quadrupole_coupling_size_MHz": 230, "highest_NQR_line_MHz": 115}, "Al": {"Vzz_1e21_V_per_m2": -2.79, "asymmetry": 0.0, "isotope": "27Al", "quadrupole_coupling_size_MHz": 9.89, "highest_NQR_line_MHz": 2.97}}}, "structure": {"cell": {"a": 3.064, "c": 12.354}, "sites": [["Zr", "1a", 0, 0, 0], ["Zr", "2g", 0, 0, 0.3351], ["Au", "2h", 0.5, 0.5, 0.1662], ["Al", "1d", 0.5, 0.5, 0.5]], "relaxed_in": "r²SCAN", "starting_structure": "a calculated one from the Alexandria database"}, "ground_state": {"method": "r²SCAN", "program": "dft", "energy_above_hull_meV_per_atom": 61, "magnetic_order": "none"}, "notes_on_the_results": {"notes": ["By Löwdin's projections in the DFT code, Au's d orbitals hold 9.56 electrons, and dxy + dx²−y² − (dxz + dyz)/2 − dz² is +0.04, with z along the axis of Vzz. These counts move charge from anions to cations, so they compare only between sites with like neighbours, and to about 0.03 electron. A positive imbalance makes Vzz more positive, but uneven p orbitals, which aren't counted, often outweigh it.", "The gradient at Au is less sure than the known error says. Those of linear gold(I) were 11 to 38% too small, and those of square-planar gold(III) up to 1.9 mm/s off, most of all where the measured one is near zero.", "At Zr1, Zr2 and Al, a coarser mesh of k-points may change the gradient by up to a quarter, or by 0.04 × 10²¹ V/m² where it is small."]}, "run_times": {"this_property": ["r²SCAN single point with electric field gradients (6 atoms, 3,528 k-points): 52 s on 4 vCPUs (Intel Xeon).", "r²SCAN single point with electric field gradients on a coarser k-mesh as a check (6 atoms, 1,734 k-points): 30 s on 4 vCPUs (Intel Xeon).", "r²SCAN single point (6 atoms, 768 k-points): 14 s on 4 vCPUs (AMD EPYC).", "Together these used 6.4 vCPU-minutes."]}}